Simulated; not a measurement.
{"series": "Monolayers with F on the site of an atom", "what_changes": "the host", "about": "These values are gathered from the members' own records, and the series may have further members that aren't given here. A pair of members is compared in the methods that have both. The methods disagree on it if two put it in opposite orders, each by more than any stated margin, and it's otherwise too close to tell if one is within that margin. Signs are counted likewise. A percentage is null where the mean size is within the margin. Agreement between methods doesn't show that they're right.", "quantities": [{"quantity": "the neutral defect's formation energy, with every element from its own phase, in eV", "methods_and_checks": ["Plane-wave DFT, of single defects or pairs in free-standing monolayers, in cells of 72 to 252 sites at Γ, with no spin–orbit coupling. Each charge's lowest shape and spin was searched for, and charged cells are corrected to a lone defect. HSE06, r²SCAN+rVV10 and rev-vdW-DF2 are relaxed on their own lattices. The screened hybrid, whose exact exchange follows the sheet's screening, is a single point on HSE06's structure. X_Y is X on a site of Y, v a vacancy, ad an adatom and i an interstitial. The levels missed their lab check, by about 15% of the gap against 12 that were measured on substrates, and ordered those no better than chance. HSE06's type of doping was right in 24 of 26 cases. No formation energy was checked against a measurement."], "members": [{"member": "F_P in phosphorene", "HSE06": -1.53, "r²SCAN+rVV10": -1.66, "rev-vdW-DF2": -1.73}, {"member": "F_As in arsenene", "note": "The defect overlaps its images, so this value depends on the cell's size. In r²SCAN+rVV10 it moves by +0.26 eV from Γ to the zone's boundary. At the charge 0 the same atoms were 0.1 eV lower as another defect, in HSE06, which isn't counted.", "HSE06": -0.93, "r²SCAN+rVV10": -1.22, "rev-vdW-DF2": -1.37}, {"member": "F_Sb in antimonene", "note": "The defect overlaps its images, so this value depends on the cell's size. In r²SCAN+rVV10 it moves by +0.20 eV from Γ to the zone's boundary. At the charge 0 the same atoms were 0.1 eV lower as another defect, in HSE06, which isn't counted.", "HSE06": -1.49, "r²SCAN+rVV10": -1.81, "rev-vdW-DF2": -1.89}], "agreement": {"margin": 0.1, "all methods": {"on_each_member's_sign": {"agree": 3, "disagree": 0}, "on_each_pair's_order": {"agree": 2, "disagree": 0, "too_close_to_tell": 1}}, "r²SCAN+rVV10 against HSE06": {"on_each_member's_sign": {"agree": 3, "disagree": 0}, "on_each_pair's_order": {"agree": 2, "disagree": 0, "too_close_to_tell": 1}, "mean_difference": -0.247, "mean_absolute_difference_as_percent_of_the_mean_size": 18.7, "mean_absolute_difference_in_changes_between_members_as_percent_of_their_mean_size": 31.7}, "rev-vdW-DF2 against HSE06": {"on_each_member's_sign": {"agree": 3, "disagree": 0}, "on_each_pair's_order": {"agree": 2, "disagree": 0, "too_close_to_tell": 1}, "mean_difference": -0.347, "mean_absolute_difference_as_percent_of_the_mean_size": 26.3, "mean_absolute_difference_in_changes_between_members_as_percent_of_their_mean_size": 40.0}}}, {"quantity": "the (+1/0) level, in eV above the middle of each method's own gap", "methods_and_checks": ["Plane-wave DFT, of single defects or pairs in free-standing monolayers, in cells of 72 to 252 sites at Γ, with no spin–orbit coupling. Each charge's lowest shape and spin was searched for, and charged cells are corrected to a lone defect. HSE06, r²SCAN+rVV10 and rev-vdW-DF2 are relaxed on their own lattices. The screened hybrid, whose exact exchange follows the sheet's screening, is a single point on HSE06's structure. X_Y is X on a site of Y, v a vacancy, ad an adatom and i an interstitial. The levels missed their lab check, by about 15% of the gap against 12 that were measured on substrates, and ordered those no better than chance. HSE06's type of doping was right in 24 of 26 cases. No formation energy was checked against a measurement."], "members": [{"member": "F_P in phosphorene", "note": "No such level was found in or near the gap."}, {"member": "F_As in arsenene", "note": "HSE06's gap is 2.27 eV. The defect overlaps its images, so this value depends on the cell's size. In r²SCAN+rVV10 it moves by -0.14 eV from Γ to the zone's boundary. At the charge +1, r²SCAN+rVV10 has another shape or spin than HSE06, and rev-vdW-DF2 starts from that. At the charge 0 the same atoms were 0.1 eV lower as another defect, in HSE06, which isn't counted.", "HSE06": -1.3, "screened hybrid": -1.34, "r²SCAN+rVV10": -1.25, "rev-vdW-DF2": -1.13}, {"member": "F_Sb in antimonene", "note": "HSE06's gap is 1.80 eV. At the charge +1 the carrier is lower when spread over the cell in HSE06 and r²SCAN+rVV10, where a higher state that holds it is counted. At the charge 0 the same atoms were 0.1 eV lower as another defect, in HSE06, which isn't counted.", "HSE06": -1.23, "screened hybrid": -1.27, "r²SCAN+rVV10": -1.25}], "agreement": {"margin": 0.1, "all methods": {"on_each_member's_sign": {"agree": 2, "disagree": 0}, "on_each_pair's_order": {"agree": 0, "disagree": 0, "too_close_to_tell": 1}}, "screened hybrid against HSE06": {"on_each_member's_sign": {"agree": 2, "disagree": 0}, "on_each_pair's_order": {"agree": 0, "disagree": 0, "too_close_to_tell": 1}, "mean_difference": -0.04, "mean_absolute_difference_as_percent_of_the_mean_size": 3.2, "mean_absolute_difference_in_changes_between_members_as_percent_of_their_mean_size": null}, "r²SCAN+rVV10 against HSE06": {"on_each_member's_sign": {"agree": 2, "disagree": 0}, "on_each_pair's_order": {"agree": 0, "disagree": 0, "too_close_to_tell": 1}, "mean_difference": 0.015, "mean_absolute_difference_as_percent_of_the_mean_size": 2.8, "mean_absolute_difference_in_changes_between_members_as_percent_of_their_mean_size": null}}}, {"quantity": "the (0/-1) level, in eV above the middle of each method's own gap", "methods_and_checks": ["Plane-wave DFT, of single defects or pairs in free-standing monolayers, in cells of 72 to 252 sites at Γ, with no spin–orbit coupling. Each charge's lowest shape and spin was searched for, and charged cells are corrected to a lone defect. HSE06, r²SCAN+rVV10 and rev-vdW-DF2 are relaxed on their own lattices. The screened hybrid, whose exact exchange follows the sheet's screening, is a single point on HSE06's structure. X_Y is X on a site of Y, v a vacancy, ad an adatom and i an interstitial. The levels missed their lab check, by about 15% of the gap against 12 that were measured on substrates, and ordered those no better than chance. HSE06's type of doping was right in 24 of 26 cases. No formation energy was checked against a measurement."], "members": [{"member": "F_P in phosphorene", "note": "HSE06's gap is 1.60 eV.", "HSE06": 0.93, "screened hybrid": 0.77, "r²SCAN+rVV10": 0.71, "rev-vdW-DF2": 0.83}, {"member": "F_As in arsenene", "note": "HSE06's gap is 2.27 eV. At the charge 0 the same atoms were 0.1 eV lower as another defect, in HSE06, which isn't counted.", "HSE06": 0.66, "screened hybrid": 0.61, "r²SCAN+rVV10": 0.63, "rev-vdW-DF2": 0.68}, {"member": "F_Sb in antimonene", "note": "HSE06's gap is 1.80 eV. At the charge 0 the same atoms were 0.1 eV lower as another defect, in HSE06, which isn't counted.", "HSE06": 0.63, "screened hybrid": 0.58, "r²SCAN+rVV10": 0.58, "rev-vdW-DF2": 0.63}], "agreement": {"margin": 0.1, "all methods": {"on_each_member's_sign": {"agree": 3, "disagree": 0}, "on_each_pair's_order": {"agree": 1, "disagree": 0, "too_close_to_tell": 2}}, "screened hybrid against HSE06": {"on_each_member's_sign": {"agree": 3, "disagree": 0}, "on_each_pair's_order": {"agree": 2, "disagree": 0, "too_close_to_tell": 1}, "mean_difference": -0.0867, "mean_absolute_difference_as_percent_of_the_mean_size": 11.7, "mean_absolute_difference_in_changes_between_members_as_percent_of_their_mean_size": 36.7}, "r²SCAN+rVV10 against HSE06": {"on_each_member's_sign": {"agree": 3, "disagree": 0}, "on_each_pair's_order": {"agree": 1, "disagree": 0, "too_close_to_tell": 2}, "mean_difference": -0.1, "mean_absolute_difference_as_percent_of_the_mean_size": 13.5, "mean_absolute_difference_in_changes_between_members_as_percent_of_their_mean_size": 63.3}, "rev-vdW-DF2 against HSE06": {"on_each_member's_sign": {"agree": 3, "disagree": 0}, "on_each_pair's_order": {"agree": 2, "disagree": 0, "too_close_to_tell": 1}, "mean_difference": -0.0267, "mean_absolute_difference_as_percent_of_the_mean_size": 5.4, "mean_absolute_difference_in_changes_between_members_as_percent_of_their_mean_size": 40.0}}}]}